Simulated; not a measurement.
{"formula": "Ba3Fe2HfO8", "space_group": "P-3m1", "property": "phonon spectrum", "method": {"name": "harmonic phonons by finite displacements in r²SCAN+U", "program": "Our DFT code for the forces and phonopy 4.13 for the interpolation, with our own scripts for the force constants and sums", "known_error": "In our tests of r²SCAN, 11 of 136 crystals with a measured structure had an imaginary mode, and in 7 crystals whose lowest mode was at 20i to 73i cm⁻¹, VASP's lay within 9 cm⁻¹ of it."}, "notes": ["The force constants are from frozen waves at 4 distinct wavevectors, on a superlattice that is at least 11 Å across.", "The LO–TO splitting is from Born charges and ε∞ found by perturbation theory in our DFT code with PBEsol+U, on the crystal as relaxed in PBEsol+U, with a U of 3.5 eV on Fe, so the longitudinal modes and the highest frequency are less sure than the rest.", "The optical frequencies at Γ are without the shift of the longitudinal modes.", "The zone's boundary is listed only where a wave doubles the cell.", "The dispersion's lines are in the reciprocal axes of the conventional cell, and run from Γ up to the wave that doubles the primitive cell. A point with * is interpolated, which is least sure for the lowest branches, and can make a real mode imaginary. At ζ = 0 the longitudinal modes have their shift for that direction.", "A negative frequency is an imaginary one.", "The values leave out spin–orbit coupling.", "The remaining notes are on the crystal's structure and ground state.", "In our tests on oxides, the gap in r²SCAN with a U missed measured ones by 0.5 eV on average, and was about as often too wide as too narrow.", "r²SCAN+U can choose the wrong magnetic order, or give one to a crystal that really has none."], "caution": "Some of these results are doubtful; see the notes after them.", "values": {"has_imaginary_modes": true, "most_imaginary_frequency_cm-1": -105, "most_imaginary_at": "Γ", "highest_frequency_cm-1": 821, "optical_frequencies_at_gamma_cm-1": [-105, -105, 79, 81, 81, 84, 84, 98, 104, 104, 106, 122, 122, 131, 162, 162, 176, 210, 210, 252, 259, 264, 264, 282, 282, 289, 289, 310, 336, 336, 381, 563, 563, 600, 600, 660, 723, 771, 802], "highest_longitudinal_frequency_at_gamma_cm-1": 812, "frequencies_at_zone_boundary_cm-1": {"A": [-104, -104, 37, 37, 72, 72, 91, 91, 98, 106, 108, 113, 113, 120, 120, 127, 127, 159, 159, 176, 212, 212, 247, 254, 261, 261, 271, 271, 300, 300, 335, 335, 354, 392, 563, 563, 600, 600, 707, 760, 798, 821], "M": [-92, -67, -44, 65, 70, 84, 85, 87, 89, 95, 109, 109, 126, 138, 150, 152, 154, 196, 196, 197, 214, 225, 229, 237, 259, 270, 273, 284, 305, 308, 311, 361, 378, 379, 560, 586, 602, 676, 678, 750, 756, 789], "L": [-80, -53, -44, 69, 76, 84, 86, 87, 94, 106, 108, 112, 115, 145, 151, 162, 170, 190, 192, 204, 213, 229, 230, 235, 264, 266, 268, 288, 299, 314, 323, 330, 358, 376, 560, 587, 602, 652, 676, 764, 778, 786]}, "dispersion_cm-1": {"(ζ, 0, 0)": {"ζ = 0": [-105, -79, 0, 0, 0, 79, 81, 84, 84, 84, 98, 104, 104, 106, 122, 131, 137, 162, 162, 176, 210, 236, 252, 259, 264, 275, 282, 282, 289, 310, 336, 336, 345, 381, 563, 599, 599, 660, 672, 723, 771, 802], "ζ = 1/4*": [-99, -26, 20, 25, 45, 62, 74, 94, 97, 97, 99, 113, 117, 125, 133, 138, 143, 168, 170, 199, 220, 224, 231, 249, 258, 273, 283, 293, 294, 298, 329, 355, 359, 380, 562, 592, 601, 667, 678, 731, 766, 797], "ζ = 1/2": [-92, -67, -44, 65, 70, 84, 85, 87, 89, 95, 109, 109, 126, 138, 150, 152, 154, 196, 196, 197, 214, 225, 229, 237, 259, 270, 273, 284, 305, 308, 311, 361, 378, 379, 560, 586, 602, 676, 678, 750, 756, 789]}, "(ζ, ζ, 0)": {"ζ = 0": [-105, -79, 0, 0, 0, 79, 81, 84, 84, 84, 98, 104, 104, 106, 122, 131, 137, 162, 162, 176, 210, 236, 252, 259, 264, 275, 282, 282, 289, 310, 336, 336, 345, 381, 563, 599, 599, 660, 672, 723, 771, 802], "ζ = 1/3*": [-99, -56, -56, 67, 84, 86, 86, 92, 92, 107, 114, 114, 123, 143, 143, 168, 170, 176, 176, 206, 206, 213, 242, 259, 259, 278, 278, 294, 295, 302, 302, 361, 379, 379, 577, 577, 590, 679, 679, 755, 755, 783], "ζ = 1/2": [-92, -67, -44, 65, 70, 84, 85, 87, 89, 95, 109, 109, 126, 138, 150, 152, 154, 196, 196, 197, 214, 225, 229, 237, 259, 270, 273, 284, 305, 308, 311, 361, 378, 379, 560, 586, 602, 676, 678, 750, 756, 789]}, "(0, 0, ζ)": {"ζ = 0": [-105, -105, 0, 0, 0, 81, 81, 84, 84, 95, 98, 104, 104, 106, 122, 122, 148, 162, 162, 176, 210, 210, 259, 264, 264, 276, 282, 282, 289, 289, 336, 336, 375, 381, 563, 563, 599, 599, 723, 732, 802, 812], "ζ = 1/4*": [-105, -105, 25, 25, 63, 75, 75, 89, 89, 102, 106, 108, 108, 109, 122, 122, 143, 160, 160, 176, 211, 211, 253, 263, 263, 266, 275, 275, 296, 296, 336, 336, 362, 389, 563, 563, 600, 600, 712, 749, 800, 817], "ζ = 1/2": [-104, -104, 37, 37, 72, 72, 91, 91, 98, 106, 108, 113, 113, 120, 120, 127, 127, 159, 159, 176, 212, 212, 247, 254, 261, 261, 271, 271, 300, 300, 335, 335, 354, 392, 563, 563, 600, 600, 707, 760, 798, 821]}}, "density_of_states": {"bin_width_cm-1": 50, "percent_of_modes": [2, 14, 15, 9, 10, 13, 6, 6, 0, 0, 0, 7, 2, 3, 1, 6, 0], "percent_imaginary": 6.3}, "mean_frequency_cm-1": null, "zero_point_energy_meV_per_atom": null, "vibrational_entropy_J_per_K_mol_atoms": null, "isochoric_heat_capacity_J_per_K_mol_atoms": null}, "structure": {"cell": {"a": 5.867, "c": 7.476}, "sites": [["Ba", "1a", 0, 0, 0], ["Ba", "2d", "1/3", "2/3", 0.3405], ["Fe", "2d", "1/3", "2/3", 0.7778], ["Hf", "1b", 0, 0, 0.5], ["O", "2d", "1/3", "2/3", 0.0169], ["O", "6i", 0.1636, 0.8364, 0.6676]], "relaxed_in": "r²SCAN+U (U = 2.5 eV on Fe)", "starting_structure": "a calculated one from the Alexandria database"}, "ground_state": {"method": "r²SCAN+U", "program": "our DFT code", "energy_above_hull_meV_per_atom": 65, "magnetic_order": "antiferromagnetic"}, "notes_on_the_results": {"notes": ["There are imaginary modes at 4 of the 4 wavevectors that were calculated. The lowest calculated mode is 105i cm⁻¹ at Γ. It has 74% of its kinetic energy on O and 25% on Ba, and moves the atoms mostly perpendicular to c. O moves furthest. So the crystal would distort at 0 K, unless zero-point motion prevents it. Heat can make such a structure stable, which harmonic phonons can't show.", "The sums over the modes don't count as values, since they need every mode to be real. With every imaginary mode, which is 6.3% of all, taken as a real one of the same size, the sums over the zone give a mean frequency of 277 cm⁻¹, a zero-point energy of 51.6 meV per atom, and at 298 K an entropy of 27.8 and a heat capacity of 20.8 J/(K·mol of atoms). The lowest gap in the spectrum runs from 392 to 560 cm⁻¹.", "The forces are those of its calculated antiferromagnetic order at 0 K."]}, "run_times": {"this_property": ["Our DFT code, r²SCAN+U single point (14 atoms, 144 k-points, spin-polarised): 56 s on 4 vCPUs (Intel Xeon).", "Our DFT code, r²SCAN+U single point, 49 runs (spin-polarised): from 16 s (14 atoms, 144 k-points) to 2.3 min (28 atoms, 72 k-points) on 16 vCPUs, summing to 51 min.", "Our DFT code, PBEsol+U single point, 2 runs (14 atoms, spin-polarised): 12 s (48 k-points) and 77 s (240 k-points) on 4 vCPUs (Intel Xeon).", "Our DFT code, PBEsol+U relaxation (14 atoms, 48 k-points, spin-polarised, 5 steps): 17 s on 4 vCPUs (Intel Xeon).", "Our DFT code, PBEsol+U single point with band energies (14 atoms, 240 k-points, bands at 39 k-points, spin-polarised): 21 s on 16 vCPUs (Intel Xeon).", "Our DFT code, PBEsol+U single point with band energies (14 atoms, 240 k-points, bands at 21 k-points, spin-polarised): 1.7 min on 4 vCPUs (Intel Xeon).", "Our DFT code, PBEsol+U DFPT permittivity and Born charges with their ground state (14 atoms, 100 k-points, further k-points of its own for the field's response, spin-polarised): 90 s on 16 vCPUs (Intel Xeon).", "phonopy, phonon spectrum and thermal properties from given force constants (14 atoms): 4 s on 4 vCPUs (AMD EPYC).", "phonopy, phonon density of states from given force constants (14 atoms): 2 s on 4 vCPUs (AMD EPYC).", "phonopy, phonon dispersion from given force constants (14 atoms): 2 s on 4 vCPUs (AMD EPYC).", "Together these used 14 vCPU-hours."]}}